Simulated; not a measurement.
{"formula": "Hf6CN5", "space_group": "C2/m", "property": "orbital make-up of the electronic states", "method": {"name": "r²SCAN, with Löwdin's projections of the states", "program": "our DFT code", "known_error": "In our tests on 61 crystals, our DFT code and VASP agreed within 0.05 eV on a centre and 1 point on a share nine times in ten, but another choice of orbitals often changes a share by 10 to 60% of itself, and typically moves a centre by 0.1 eV, or by 0.3 for an early metal's d and 0.7 for a metal's p."}, "notes": ["Our DFT code projects the states on free atoms' orbitals, made orthogonal by Löwdin's method, and our own script averages over energy, so counts and shares are approximate.", "A shell's centre is the mean energy of the middle 80% of its filled states, over all its element's atoms, and its marks are the means around their 10% and 90% points. Its count includes its share of the bonds, so a formally empty shell has one too.", "What a shell has below the lowest energy that is counted, as in the 2s bands of N, O and F, is left out, so its count can be short.", "Energies are from the Fermi level, and states are counted down to −12 eV. A shell may have gaps between its marks, so its centre is a mean and needn't be a level. Weight in a distant band can pull a mark far out, and the centre too.", "Densities of states are of both spins, and are converged to about 5%, except beside narrow peaks and in dips. Those at the Fermi level are averaged over about 0.1 eV, so beside a steep edge they take in its tail.", "The rest of the states lies in shells that aren't named, such as most elements' outer s, or in no orbital, as between the atoms. Most metals' empty p shells aren't projected on, so their neighbours' counts and shares take in part of that weight.", "These states are calculated without spin–orbit coupling, which would split Hf 5d."], "values": {"filled_shells": {"Hf 5d": {"electrons_per_atom": 2.4, "centre_eV": -4.65, "lower_mark_eV": -7.5, "upper_mark_eV": -0.7}, "C 2p": {"electrons_per_atom": 3.3, "centre_eV": -4.42, "lower_mark_eV": -6.5, "upper_mark_eV": -3.1}, "N 2p": {"electrons_per_atom": 4.1, "centre_eV": -5.71, "lower_mark_eV": -7.4, "upper_mark_eV": -3.8}}, "states_at_the_fermi_level_per_eV_per_atom": 0.25, "mean_states_per_eV_per_atom_in_ranges_from_the_fermi_level": {"−1.5 to 0 eV": 0.2, "−0.3 to 0 eV": 0.25, "0 to 0.3 eV": 0.25, "0 to 1.5 eV": 0.31}, "shares_at_the_fermi_level_percent": {"Hf 5d": 79, "N 2p": 15, "C 2p": 2, "the rest": 4}, "states_at_the_fermi_level_per_eV_per_atom_of_its_element": {"Hf 5d": 0.39, "C 2p": 0.072, "N 2p": 0.088}}, "structure": {"cell": {"a": 5.568, "b": 9.648, "c": 5.569, "beta": 109.5}, "sites": [["Hf", "4i", 0.2466, 0, 0.7565], ["Hf", "8j", 0.2462, 0.1638, 0.2484], ["C", "2a", 0, 0, 0], ["N", "2d", 0, 0.5, 0.5], ["N", "4g", 0, 0.3328, 0], ["N", "4h", 0, 0.1662, 0.5]], "relaxed_in": "r²SCAN", "starting_structure": "a calculated one from the Alexandria database"}, "ground_state": {"method": "r²SCAN", "program": "our DFT code", "energy_above_hull_meV_per_atom": 11, "magnetic_order": "none"}, "notes_on_the_results": {"notes": ["Within 1.5 eV of the Fermi level the density of states, per eV and atom and averaged over about 0.1 eV, is highest (0.38) at the upper end of that range. Within 1.5 eV of the Fermi level it is lowest (0.13) at the lower end of that range."]}, "run_times": {"this_property": ["Our DFT code, r²SCAN single point with density of states (12 atoms, 448 k-points, 2,548-point k-mesh for the density of states): 55 s on 16 vCPUs (AMD EPYC)."]}}